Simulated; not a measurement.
{"formula": "Na3SmBr6", "space_group": "R-3", "property": "orbital make-up of the electronic states", "method": {"name": "r²SCAN+rVV10, with Löwdin's projections of the states", "program": "our DFT code", "known_error": "In our tests on 61 crystals, our DFT code and VASP agreed within 0.05 eV on a centre and 1 point on a share nine times in ten, but another choice of orbitals often changes a share by 10 to 60% of itself, and typically moves a centre by 0.1 eV, or by 0.3 for an early metal's d and 0.7 for a metal's p."}, "notes": ["Our DFT code projects the states on free atoms' orbitals, made orthogonal by Löwdin's method, and our own script averages over energy, so counts and shares are approximate.", "A shell's centre is the mean energy of the middle 80% of its filled states, over all its element's atoms, and its marks are the means around their 10% and 90% points. Its count includes its share of the bonds, so a formally empty shell has one too.", "Energies are from the valence-band top, and states are counted down to −17 eV. A shell may have gaps between its marks, so its centre is a mean and needn't be a level. Weight in a distant band can pull a mark far out, and the centre too.", "The shares of the highest filled and the lowest empty state are means over any states that are degenerate with them. Those within 0.3 eV can differ, since a flatter band nearby can outweigh that state.", "The rest of the states lies in shells that aren't named, such as most elements' outer s, or in no orbital, as between the atoms. Most metals' empty p shells aren't projected on, so their neighbours' counts and shares take in part of that weight.", "The d shell of Sm is wide enough to take in part of the neighbours' states, so its weight in the filled states can be too high.", "These states are calculated without spin–orbit coupling, which would split Br 4p.", "The remaining notes are on the crystal's structure and ground state.", "Sm is calculated as trivalent, with its 4f electrons held in the core, so their moment and levels are left out. Its PAW file is pslibrary's, regenerated with an added f projector that was set by agreement with VASP.", "Sm's empty 4f level may really lie below the conduction band, and narrow the gap.", "The gap in r²SCAN+rVV10 is usually too narrow, unless a real 4f level lies inside it."], "caution": "The crystal's structure or ground state is in some doubt; see the notes after the results.", "values": {"filled_shells": {"Sm 5d": {"electrons_per_atom": 1.7, "centre_eV": null, "lower_mark_eV": null, "upper_mark_eV": -0.9}, "Br 4p": {"electrons_per_atom": 5.6, "centre_eV": -0.92, "lower_mark_eV": -1.9, "upper_mark_eV": -0.2}}, "shares_within_0.3_eV_of_the_valence_band_top_percent": {"Br 4p": 99, "the rest": 1}, "shares_within_0.3_eV_of_the_conduction_band_bottom_percent": {"Sm 5d": 83, "Br 4p": 10, "the rest": 7}, "shares_of_the_highest_filled_state_percent": {"Br 4p": 100}, "shares_of_the_lowest_empty_state_percent": {"Sm 5d": 82, "Br 4p": 7, "the rest": 11}}, "structure": {"cell": {"a": 7.297, "c": 20.157}, "sites": [["Na", "3a", 0, 0, 0], ["Na", "6c", 0, 0, 0.3116], ["Sm", "3b", 0, 0, 0.5], ["Br", "18f", 0.0137, 0.3646, 0.252]], "relaxed_in": "r²SCAN+rVV10", "starting_structure": "a calculated one from the Open Quantum Materials Database"}, "ground_state": {"method": "r²SCAN+rVV10", "program": "our DFT code", "energy_above_hull_meV_per_atom": 38, "magnetic_order_without_4f_moments": "none"}, "notes_on_the_results": {"notes": ["Part of Sm 5d lies far down, among the s bands, which pull its lower mark down to −12.0 eV, and can pull its centre too, which comes out at −2.47 eV, so neither is given as a value.", "The remaining notes are on the crystal's structure and ground state.", "Another structure of this formula, one built by analogy with a form of Na₃GdBr₆, in space group R3, lies 13 meV per atom below the crystal."]}, "run_times": {"this_property": ["Our DFT code, r²SCAN+rVV10 single point with density of states (10 atoms, 4×4×4 k-mesh, 9×9×9 k-mesh for the density of states): 17 s on 16 vCPUs (AMD EPYC)."]}}